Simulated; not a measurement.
{"formula": "MoP2O7", "space_group": "C2/c", "property": "effective masses", "method": {"name": "r²SCAN+U without spin–orbit coupling or phonons, as the bare bands' conductivity masses, averaged over each edge's carriers at 300 K", "program": "The DFT code and BoltzTraP2 26.3.1"}, "notes": ["A carrier's mass is the harmonic mean over directions.", "The distance to the next band is the least at one k-point, among the states within 0.1 eV of the edge.", "A density-of-states mass is that of one band with both spins which would hold as many carriers.", "The moments are held in their order, which a real crystal may have lost at 300 K. Another order, even of nearly the same energy, can halve or double a heavy mass.", "These masses can depend strongly on the U, and with the same U two codes differed by a quarter in one of our tests. Real carriers in such a crystal may hop as small polarons, which are left out.", "Coordinates of k are in the reciprocal axes of the conventional cell.", "The remaining notes are on the crystal's structure and ground state.", "The gap in r²SCAN+U may be too narrow, but a U on Mo or W can also open a gap in a crystal that is really a metal.", "r²SCAN+U can choose the wrong magnetic order, or give one to a crystal that really has none."], "caution": "Some of these results are doubtful; see the notes after them.", "values": {"electron_mass_mₑ": 12, "electron_masses_by_direction_mₑ": {"at 17° from [10−1]": 8.0, "along b": 12, "along [101]": 20}, "electron_density_of_states_mass_mₑ": 7.6, "effective_density_of_conduction_states_at_300_K_per_cm3": 5.2e+20, "conduction_bottom_at": "near k = (0, 0.59, 0)", "distance_to_the_next_conduction_band_of_its_spin_eV": 0.0, "distance_to_the_conduction_bottom_of_the_other_spin_eV": 1.19, "hole_mass_mₑ": 5.0, "hole_masses_by_direction_mₑ": {"at 2° from a": 4.5, "at 2° from the normal to the ab plane": 5.0, "along b": 5.5}, "hole_density_of_states_mass_mₑ": 3.7, "effective_density_of_valence_states_at_300_K_per_cm3": 1.8e+20, "valence_top_at": "near k = (0, 0.59, 0)", "distance_to_the_next_valence_band_of_its_spin_eV": 0.0, "distance_to_the_valence_top_of_the_other_spin_eV": 1.48}, "structure": {"cell": {"a": 9.858, "b": 8.254, "c": 13.276, "beta": 111.44}, "sites": [["Mo", "8f", 0.1464, 0.2324, 0.1477], ["P", "8f", 0.1263, 0.0406, 0.9279], ["P", "8f", 0.1657, 0.4173, 0.3678], ["O", "8f", 0.0125, 0.0425, 0.1441], ["O", "8f", 0.0234, 0.3935, 0.3832], ["O", "8f", 0.0963, 0.1851, 0.9886], ["O", "8f", 0.178, 0.4189, 0.8213], ["O", "8f", 0.1994, 0.2765, 0.3042], ["O", "8f", 0.2074, 0.0943, 0.5154], ["O", "8f", 0.2241, 0.0877, 0.8674]], "relaxed_in": "r²SCAN+U (U = 2.7 eV on Mo)", "starting_structure": "a calculated one from the Materials Project"}, "ground_state": {"method": "r²SCAN+U", "program": "dft", "energy_above_hull_meV_per_atom": 14, "magnetic_order": "ferromagnetic", "kind_of_order_is_decided_in_this_method": false}, "notes_on_the_results": {"notes": ["The remaining notes are on the crystal's structure and ground state.", "The crystal lies 14 meV per atom above another structure of this formula, one from the Materials Project in space group P2_1.", "The magnetic order is undecided, since the lowest states are too close to rank with confidence.", "The gap depends on the order: in r²SCAN+U and on the same k-points, another state, with opposed spins and no net moment, has a gap that is 0.15 eV wider."], "on_the_method": {"known_error": "We have no test on magnets or on bands as narrow as its electrons' and holes', whose masses depend strongly on the functional and the U, and whose real carriers often hop as small polarons."}}, "run_times": {"this_property": ["r²SCAN+U single point with band energies, 6 runs (40 atoms, 72 k-points, spin-polarised): from 50 s (bands at 2 k-points) to 4.8 min (bands at 266 k-points) on 16 vCPUs, summing to 15 min.", "BoltzTraP2, band interpolation and Boltzmann transport (40 atoms, 12 bands, 530 irreducible k-points): 4 s on 4 vCPUs (AMD EPYC).", "Together these used 3.9 vCPU-hours."]}}